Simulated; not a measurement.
{"formula": "MgRh2SnO6", "space_group": "R3", "property": "elastic stiffness", "method": {"name": "r²SCAN, from the stresses under strains of about 1% with the atoms relaxed, at 0 K", "program": "dft", "known_error": "In our tests of r²SCAN on semiconductors and insulators without moments, the bulk modulus was typically 6% from the measured one (167 crystals), and the shear modulus 4%, mostly too high (57)."}, "notes": ["The constants are the independent ones, in Voigt's notation, with x along a and y in the plane of a and b.", "The first three moduli are a polycrystal's, as Hill's means of Reuss's and Voigt's bounds, and they give the sound speeds and the Debye temperature. The hydrostatic bulk modulus is a single crystal's, in the limit of zero pressure. The minimum conductivity is Cahill's estimate of what vibrations alone would carry in the same solid fully disordered, at high temperature, and isn't the crystal's.", "An elastically stable crystal can still have unstable vibrations.", "The values leave out spin–orbit coupling.", "The remaining notes are on the crystal's structure and ground state.", "In our tests on compounds of Rh, Ir, Pd, Pt or Au with oxygen or a halogen, the gap in r²SCAN was typically 30 to 50% narrower than HSE06's, which may itself be too wide."], "structure": {"cell": {"a": 5.208, "c": 13.91}, "sites": [["Mg", "3a", 0, 0, 0], ["Rh", "3a", 0, 0, 0.2031], ["Rh", "3a", 0, 0, 0.7028], ["Sn", "3a", 0, 0, 0.5009], ["O", "9b", 0.0363, 0.6701, 0.2721], ["O", "9b", 0.0356, 0.3656, 0.7731]], "relaxed_in": "r²SCAN", "starting_structure": "a calculated one from the Alexandria database"}, "values": {"bulk_modulus_GPa": 204, "shear_modulus_GPa": 90.5, "young_modulus_GPa": 237, "poisson_ratio": 0.31, "elastically_stable": true, "elastic_constants_GPa": {"C11": 331, "C12": 158, "C13": 156, "C33": 254, "C44": 119, "C14": -17.5, "C15": -2.6}, "density_g_per_cm3": 6.78, "hydrostatic_bulk_modulus_GPa": 203, "bulk_modulus_bounds_GPa": [203, 206], "shear_modulus_bounds_GPa": [86.7, 94.4], "universal_anisotropy_index": 0.46, "bulk_over_shear_modulus": 2.26, "young_moduli_along_x_y_z_GPa": [214, 214, 154], "linear_compressibilities_along_x_y_z_per_TPa": [1.3, 1.3, 2.34], "longitudinal_sound_speed_km_per_s": 6.92, "transverse_sound_speed_km_per_s": 3.65, "mean_sound_speed_km_per_s": 4.08, "debye_temperature_K": 549, "minimum_lattice_thermal_conductivity_W_per_m_K": 1.6}, "ground_state": {"method": "r²SCAN", "program": "dft", "energy_above_hull_meV_per_atom": 19, "magnetic_order": "none"}, "run_times": {"this_property": ["r²SCAN relaxation in a fixed cell for the elastic constants, 4 runs (10 atoms, 196 k-points, 5 steps): 18 to 23 s each on 16 vCPUs (AMD EPYC), summing to 79 s."]}}